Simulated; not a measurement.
{"formula": "La2Ir3PtP4", "space_group": "P-4m2", "property": "orbital make-up of the electronic states", "method": {"name": "r²SCAN, with Löwdin's projections of the states", "program": "our DFT code", "known_error": "In our tests on 61 crystals, our DFT code and VASP agreed within 0.05 eV on a centre and 1 point on a share nine times in ten, but another choice of orbitals often changes a share by 10 to 60% of itself, and typically moves a centre by 0.1 eV, or by 0.3 for an early metal's d and 0.7 for a metal's p."}, "notes": ["Our DFT code projects the states on free atoms' orbitals, made orthogonal by Löwdin's method, and our own script averages over energy, so counts and shares are approximate.", "A shell's centre is the mean energy of the middle 80% of its filled states, over all its element's atoms, and its marks are the means around their 10% and 90% points. Its count includes its share of the bonds, so a formally empty shell has one too.", "Energies are from the Fermi level, and states are counted down to −12 eV, or −17 for La 5d and P 3p. A shell may have gaps between its marks, so its centre is a mean and needn't be a level. Weight in a distant band can pull a mark far out, and the centre too.", "Densities of states are of both spins, and are converged to about 5%, except beside narrow peaks and in dips. Those at the Fermi level are averaged over about 0.1 eV, so beside a steep edge they take in its tail.", "The rest of the states lies in shells that aren't named, such as most elements' outer s, or in no orbital, as between the atoms. Most metals' empty p shells aren't projected on, so their neighbours' counts and shares take in part of that weight.", "The d shell of La is wide enough to take in part of the neighbours' states, so its weight in the filled states and at the Fermi level can be too high.", "The f shell of La is empty in the free atom, so its count is mixed in from other states, and its weight in the filled states and at the Fermi level depends much on the projection.", "These states are calculated without spin–orbit coupling, which would split Ir 5d and Pt 5d.", "The remaining notes are on the crystal's structure and ground state.", "The magnetic orders were compared without spin–orbit coupling, which is strong on Ir, and can change which is lowest."], "caution": "The crystal's structure or ground state is in some doubt; see the notes after the results.", "values": {"filled_shells": {"La 5d": {"electrons_per_atom": 2.3, "centre_eV": -3.29, "lower_mark_eV": null, "upper_mark_eV": -0.5}, "La 4f": {"electrons_per_atom": 0.2, "centre_eV": -2.21, "lower_mark_eV": -6.0, "upper_mark_eV": -0.3}, "Ir 5d": {"electrons_per_atom": 7.9, "centre_eV": -3.52, "lower_mark_eV": -6.3, "upper_mark_eV": -1.3}, "Pt 5d": {"electrons_per_atom": 8.8, "centre_eV": -4.13, "lower_mark_eV": -6.2, "upper_mark_eV": -1.8}, "P 3p": {"electrons_per_atom": 3.5, "centre_eV": -4.93, "lower_mark_eV": -7.5, "upper_mark_eV": -1.1}}, "states_at_the_fermi_level_per_eV_per_atom": 0.39, "mean_states_per_eV_per_atom_in_ranges_from_the_fermi_level": {"−1.5 to 0 eV": 0.53, "−0.3 to 0 eV": 0.53, "0 to 0.3 eV": 0.41, "0 to 1.5 eV": 0.31}, "shares_at_the_fermi_level_percent": {"Ir 5d": 31, "P 3p": 21, "La 5d": 19, "Pt 5d": 12, "La 4f": 4, "the rest": 12}, "states_at_the_fermi_level_per_eV_per_atom_of_its_element": {"La 5d": 0.38, "La 4f": 0.079, "Ir 5d": 0.4, "Pt 5d": 0.49, "P 3p": 0.21}}, "structure": {"cell": {"a": 4.244, "c": 9.602}, "sites": [["La", "2g", 0, 0.5, 0.2572], ["Ir", "1a", 0, 0, 0], ["Ir", "2g", 0, 0.5, 0.609], ["Pt", "1b", 0.5, 0.5, 0], ["P", "1c", 0.5, 0.5, 0.5], ["P", "1d", 0, 0, 0.5], ["P", "2g", 0, 0.5, 0.8588]], "relaxed_in": "r²SCAN", "starting_structure": "a calculated one from the Alexandria database"}, "ground_state": {"method": "r²SCAN", "program": "our DFT code", "energy_above_hull_meV_per_atom": 67, "magnetic_order": "antiferromagnetic"}, "notes_on_the_results": {"notes": ["Part of La 5d lies far down, among the s bands, which pull its lower mark down to −9.9 eV, so that isn't given as a value.", "Within 1.5 eV of the Fermi level the density of states, per eV and atom and averaged over about 0.1 eV, is highest (0.70) at −1.10 eV. Within 1.5 eV of the Fermi level it is lowest (0.18) at +1.15 eV.", "The remaining notes are on the crystal's structure and ground state.", "DFT often gives a metal weak moments that the real one lacks, so this one's may not be real."]}, "run_times": {"this_property": ["Our DFT code, r²SCAN single point with density of states (20 atoms, 144 k-points, 847-point k-mesh for the density of states, spin-polarised): 2.9 min on 16 vCPUs (AMD EPYC)."]}}